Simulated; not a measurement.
{"formula": "CH3Cl3Te", "space_group": "P2_1/c", "property": "large polarons", "method": {"name": "r²SCAN+rVV10, by Fröhlich's model and Feynman's solution of it, from the band masses, the Born charges and the vibrations at Γ, with the response to a field in r²SCAN", "program": "dft", "known_error": "In our tests on six simple semiconductors and halides, the electrons' coupling lay within 20% of the value that follows from measurements in five (listed by Devreese, arXiv:cond-mat/0004497) and was half of it in CuCl (whose measured phonon we took from memory), and holes, edges of d or f bands and compounds of Pb, Bi or Po weren't tested."}, "notes": ["Spin–orbit coupling is left out. Where an edge is made of the levels of Te, other than s levels, it can change that carrier's mass severalfold, and the other values change with the mass.", "Masses are in electron masses, at the polar phonons' energy from each band edge, and α is the Fröhlich coupling. The model leaves out short-range forces, which can trap a carrier whatever its α.", "Here k is in the reciprocal vectors of the cell that is given.", "The remaining notes are on the crystal's structure and ground state.", "The gap in r²SCAN+rVV10 is typically 20 to 30% too narrow, by our tests."], "structure": {"cell": {"a": 10.332, "b": 6.287, "c": 10.613, "beta": 121.32}, "sites": [["C", "4e", 0.2196, 0.0409, 0.0411], ["H", "4e", 0.1731, 0.582, 0.4567], ["H", "4e", 0.132, 0.1426, 0.0363], ["H", "4e", 0.3061, 0.1335, 0.037], ["Te", "4e", 0.3254, 0.6186, 0.7473], ["Cl", "4e", 0.1569, 0.0359, 0.3119], ["Cl", "4e", 0.1596, 0.5835, 0.1445], ["Cl", "4e", 0.4964, 0.2467, 0.3648]], "relaxed_in": "r²SCAN+rVV10", "starting_structure": "a measured one from the Crystallography Open Database"}, "values": {"electron_frohlich_coupling": 3.68, "electron_polaron_binding_meV": 104, "electron_polaron_mass_m_e": 3.1, "hole_frohlich_coupling": 6.08, "hole_polaron_binding_meV": null, "hole_polaron_mass_m_e": null, "mean_longitudinal_polar_phonon_meV": 27}, "ground_state": {"method": "r²SCAN+rVV10", "program": "dft", "energy_above_hull_meV_per_atom": 8, "magnetic_order": "none"}, "notes_on_the_results": {"notes": ["ε∞ is 3.51 and ε₀ is 7.40, and 1/ε∞ − 1/ε₀, as a mean over directions, is 0.143. The longitudinal polar modes that screen most lie between 13 and 43 meV. One mean stands for them only roughly.", "Electrons, at Γ: the conductivity mass is 1.2, and α uses ⟨√m⟩² = 1.3. Summed over the polar modes, α is 3.68, and with a mean phonon of 27 meV the length √(ħ/2mω) is 10.6 Å. The polaron is bound by 104 meV, and its mass is 3.1. With the band's anisotropy, the coupling is taken to add to the polaron's mass as α = 4.11 would in a round band. By direction and band, the masses run from about 0.68 to 2.9 or more, so one mass stands for them only roughly.", "Holes, at the zone-boundary point k = (0.5, 0, 0): the conductivity mass is 3.1, and α uses ⟨√m⟩² = 3.4. Summed over the polar modes, α is 6.08, and with a mean phonon of 27 meV the length √(ħ/2mω) is 6.4 Å. The polaron is bound by 188 meV, and its mass is 34. By direction and band, the masses run from about 1.7 to 5.6 or more, so one mass stands for them only roughly. The polaron's binding and mass count as no value, since so strongly coupled a carrier may well trap itself and hop, which a large polaron's model doesn't describe."]}, "run_times": {"this_property": ["r²SCAN+rVV10 finite-difference Γ-point phonons with their ground state (32 atoms, 24 k-points): 4.0 min on 16 vCPUs (AMD EPYC).", "r²SCAN DFPT permittivity and Born charges with their ground state (32 atoms, 24 k-points, further k-points of its own for the field's response): 21 s on 16 vCPUs (AMD EPYC).", "r²SCAN+rVV10 single point with band energies, 3 runs (32 atoms, 24 k-points): from 10 s (bands at 15 k-points) to 31 s (bands at 105 k-points) on 16 vCPUs (AMD EPYC), summing to 70 s.", "Together these used 88 vCPU-minutes."]}}